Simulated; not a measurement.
{"formula": "EuGeS3", "space_group": "P-1", "property": "Mössbauer parameters", "of": {"nucleus": "151Eu"}, "method": {"name": "r²SCAN+rVV10", "program": "dft", "known_error": "In our tests its isomer shifts missed 26 measured ones by 1.3 mm/s on average, of a range of 14."}, "notes": ["The parameters are for atoms at rest. Velocities are for the γ ray of 21.54 keV. The coupling is eQVzz, for the ground level's tabulated quadrupole moment Q of +903 mb (Stone, IAEA, INDC(NDS)-0833, 2021). A site's number counts its element's sites in the structure's order.", "The isomer shift is against EuF₃, from the density at the nucleus by a straight line that is fitted to the measured shifts of 26 sites. It spreads the shifts of Eu(II) about half as widely again as they are measured. For Eu(III) it has held only in oxides and a fluoride. Beside Cl and Br, r²SCAN left that ion partly divalent, and its shift 4 mm/s too low. We haven't compared this nucleus's calculated couplings with measured ones.", "Spin–orbit coupling is left out, which can move the gradients at and beside Eu. In our tests it moved some heavy elements' by next to nothing, and Bi's in Bi₂Se₃ by over half.", "The gradients are those of the magnetic state, whose order, uneven filling of the orbitals or slight distortion can give a site a gradient or an asymmetry that the structure's symmetry forbids.", "Where the asymmetry is near 1, the signs and Vzz's axis say little.", "The remaining notes are on the crystal's structure and ground state.", "r²SCAN can make the volume of a compound of divalent Eu 5% too small.", "r²SCAN puts europium's filled 4f states too high, so the real gap may be much wider than r²SCAN's.", "r²SCAN+rVV10 can choose the wrong magnetic order, or give one to a crystal that really has none."], "caution": "The crystal's structure or ground state is in some doubt; see the notes after the results.", "structure": {"cell": {"a": 8.329, "b": 8.383, "c": 11.667, "alpha": 69.24, "beta": 80.62, "gamma": 75.88}, "sites": [["Eu", "2i", 0.0727, 0.454, 0.3115], ["Eu", "2i", 0.2537, 0.2396, 0.0007], ["Eu", "2i", 0.3944, 0.7654, 0.3648], ["Ge", "2i", 0.0574, 0.0186, 0.6839], ["Ge", "2i", 0.2707, 0.7801, 0.9699], ["Ge", "2i", 0.411, 0.6602, 0.6954], ["S", "2i", 0.0467, 0.7162, 0.4275], ["S", "2i", 0.108, 0.5941, 0.039], ["S", "2i", 0.141, 0.0438, 0.8523], ["S", "2i", 0.1441, 0.1259, 0.2683], ["S", "2i", 0.2749, 0.451, 0.7356], ["S", "2i", 0.2925, 0.9268, 0.5782], ["S", "2i", 0.3752, 0.3905, 0.4315], ["S", "2i", 0.3814, 0.8452, 0.1003], ["S", "2i", 0.4996, 0.6835, 0.86]], "relaxed_in": "r²SCAN+rVV10", "starting_structure": "a calculated one from the Materials Project"}, "values": {"sites": {"Eu1": {"isomer_shift_mm_per_s": -11.4, "quadrupole_coupling_mm_per_s": -11.13, "Vzz_1e21_V_per_m2": -8.86, "asymmetry": 0.78, "Vzz_axis": "at 52° to its shortest bond (to S)"}, "Eu2": {"isomer_shift_mm_per_s": -12.4, "quadrupole_coupling_mm_per_s": 16.29, "Vzz_1e21_V_per_m2": 13.0, "asymmetry": 0.12, "Vzz_axis": "at 84° to its shortest bond (to S)"}, "Eu3": {"isomer_shift_mm_per_s": -13.0, "quadrupole_coupling_mm_per_s": 12.14, "Vzz_1e21_V_per_m2": 9.66, "asymmetry": 0.81, "Vzz_axis": "at 72° to its shortest bond (to S)"}}, "mean_isomer_shift_mm_per_s": -12.3}, "ground_state": {"method": "r²SCAN+rVV10", "program": "dft", "energy_above_hull_meV_per_atom": 6, "magnetic_order": "ferromagnetic", "kind_of_order_is_decided_in_this_method": false}, "notes_on_the_results": {"notes": ["No hyperfine field is given, since in our tests at Eu and Gd its contact part was 3 to 8 times the whole measured field.", "The remaining notes are on the crystal's structure and ground state.", "The magnetic order is undecided, since the lowest states are too close to rank with confidence.", "The gap depends on the order: in r²SCAN+rVV10 and on the same k-points, another state, with opposed spins and no net moment, has a gap that is 0.05 eV wider."]}, "run_times": {"this_property": ["r²SCAN+rVV10 single point with electric field gradients (30 atoms, 60 k-points, spin-polarised): 2.6 min on 16 vCPUs (AMD EPYC)."]}}